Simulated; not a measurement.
{"step": "Al(CH3)2* + RhCl(CO)2* → Al(CH3)2Cl* + Rh(CO)2*", "face": "Rh(100)", "about": "Part of a network of reactions for the thermal atomic layer deposition of Rh on itself. The slab was cut from the crystal at rev-vdW-DF2's lattice (a = 3.811 Å), and is 7.6 Å thick, with its lowest 60% of atoms held. In rev-vdW-DF2 its surface energy is 14% above that of the lowest face that was tried, (111). In rev-vdW-DF2's tests of this slab with Cl, CO and an adatom, a finer k-mesh than the energies' moved an energy of adsorption by up to 0.01 eV (0.6%), a wider cell (where the site was the same) by 0.007 eV (0.4%), and more held layers by 0.02 eV (1.1%), where the percentages are of those energies' mean size.", "method": "Plane-wave PAW DFT in our DFT code. rev-vdW-DF2 made the structures and vibrations, from starts that learned potentials proposed, and r²SCAN+rVV10, optB88-vdW and RPBE are single points on those structures. optB88-vdW is close kin to rev-vdW-DF2, so their agreement shows little, and RPBE has no dispersion, so it binds large fragments too weakly. A star marks what is adsorbed. Each fragment is alone in its cell on a clean face, where a film that grows is crowded and rough. Energies are electronic, with no zero-point energy unless they say so. The slab is Rh80, with its lowest 48 atoms held, in a cell of 1.16 nm² by 25 Å, with a dipole correction. Its k-mesh is 2×2 shifted for structures and 3×3 for energies, which are extrapolated from a Gaussian smearing of 0.2 eV. Each energy had a search for lower electronic states. rev-vdW-DF2's also tested for a magnet, and the other methods have spin only where it found one. Wavenumbers are with the slab held still, so by the reduced mass the stretch of a bond to one of its atoms is too low, by up to about half where that atom is much the lighter. Reactants and products are each at their lowest found, and apart, from runs that aren't among those timed here. For a metal complex that any cycle doses, a whole silane, H2, O2, O3 and N2O, that is only among the forms in which it lands from the gas. Atoms count as bonded within 1.22 times the sum of their covalent radii plus 0.1 Å, and hollows of different stacking aren't told apart.", "search": "The learned potential PET-MAD began 36 scans and 80 guesses with the bonds half made, and refined the lowest, which it also tried at 24 other places. Another learned potential climbed from 32 copies of the lowest tops. DFT tried 2 of the lowest paths, and a lower one may exist. Moves between sites and conformers are taken to be faster than the step. One calculator jumped between all these structures, which is the likely cause of any warning on its trajectory's energy.", "known_errors": ["Against 15 barriers of small molecules on Ru, Rh, Ir and NiAl, derived from measurements (three are those of functionals that match molecular beams, one of them RPBE), the mean absolute error was 0.41 eV (46% of the mean size) in rev-vdW-DF2, 0.50 (55%) in r²SCAN+rVV10, 0.35 (39%) in optB88-vdW and 0.16 (18%) in RPBE. On average rev-vdW-DF2 put the 7 from the gas 0.56 eV (77%) too low, the 5 splittings on the surface 0.29 eV (31%) too low and the 3 recombinations 0.28 eV (22%) too high. In rev-vdW-DF2, 29 differences between them of over 0.2 eV (0.87 on average) were 58% off, and 86% had the right sign. So rev-vdW-DF2 missed our pass mark (0.2 eV and 25%, with differences under 50% off and 85% right in sign). RPBE met it. Trends between faces are barely tested. No measured case had a halogen, a precursor or a large ligand, or was on Mo or a silicide.", "In all 26 whole reactions that were checked against tabulated enthalpies (of metal halides, carbonyls and RuO₄), all four methods put the way from the gaseous precursor to the film too far uphill, by a mean 1.6 to 1.9 eV a molecule (47% to 57% of the mean size). Their spread doesn't show this error, and how it's shared among the steps is unknown.", "A random 162 steps were searched again on PET-MAD alone, about three times as hard and from another seed. In rev-vdW-DF2 its top was over 0.1 eV lower (about 14% of a typical barrier) in 24, and that much higher in 11. Only 10 of the lower ones were converged saddles that lead to the products, and those were at most 0.5 eV lower.", "As a test of the program alone, VASP made r²SCAN+rVV10 single points on the same structures for 1099 steps of smaller fragments without spin. Its barriers differed from our DFT code's by a mean 0.004 eV (0.6% of their mean size), and by at most 0.03."], "outcome": "The top is a saddle that was converged on DFT's forces, with a negative curvature along its mode. DFT relaxations from its two sides gave the structures before and after it. Those could stop at 0.05 eV/Å, so either may be a shelf and no true minimum.", "top_above_the_reactants_eV": {"rev-vdW-DF2": 0.34, "r²SCAN+rVV10": 0.38, "optB88-vdW": 0.33, "RPBE": 0.44, "range": "0.11 eV, 30% of their mean size (0.05 eV without RPBE)"}, "reaction_energy_eV": {"rev-vdW-DF2": -0.26, "r²SCAN+rVV10": -0.27, "optB88-vdW": -0.29, "RPBE": -0.3, "range": "0.04 eV, 14% of their mean size (0.03 eV without RPBE)", "signs": "agree"}, "rates": {"about": "By transition-state theory, at kT/h over the highest in free energy of the top and the two sides, with no tunnelling, diffusion or count of equivalent paths. Where two fragments meet, a constant is per site, and is to be multiplied by both coverages. The adsorbate's atoms vibrate harmonically on a rigid slab, with imaginary modes and those under 50 cm⁻¹ raised to that, which understates the entropy of what is loosely bound.", "°C": [200, 300, 400], "forward": {"rev-vdW-DF2_zero_point_change_to_the_top_eV": 0.04, "rev-vdW-DF2_prefactor_over_the_top_at_300_°C_per_s": "6.5e+11", "log10_rate_constant_per_s": {"rev-vdW-DF2": [7.8, 8.5, 8.9], "r²SCAN+rVV10": [7.5, 8.2, 8.7], "optB88-vdW": [8.0, 8.6, 9.1], "RPBE": [6.7, 7.6, 8.2], "range": [1.3, 1.0, 0.9], "range_without_RPBE": [0.5, 0.4, 0.4]}}, "backward": {"rev-vdW-DF2_zero_point_change_to_the_top_eV": 0.01, "rev-vdW-DF2_prefactor_over_the_top_at_300_°C_per_s": "1.8e+12", "log10_rate_constant_per_s": {"rev-vdW-DF2": [5.7, 6.9, 7.7], "r²SCAN+rVV10": [5.3, 6.5, 7.4], "optB88-vdW": [5.6, 6.8, 7.6], "RPBE": [4.2, 5.6, 6.6], "range": [1.5, 1.3, 1.1], "range_without_RPBE": [0.4, 0.4, 0.3]}}}, "in_rev-vdW-DF2": {"apart": {"Al(CH3)2*": "Al to 4 Rh; C to 1 Rh (×2)", "RhCl(CO)2*": "Rh to 4 Rh; C to 1 Rh (×2); Cl to 1 Rh", "Al(CH3)2Cl*": "Al to 4 Rh; C to 1 Rh (×2); Cl to 1 Rh", "Rh(CO)2*": "Rh to 4 Rh; C to 1 Rh (×2)"}, "along_the_path": {"before": {"eV_against_the_top_on_the_structures_mesh": -0.23, "parting_Rh10–Cl15_Å": 2.83, "forming_Al1–Cl15_Å": 3.94, "bonded": "Al to 4 Rh; C to 1 Rh (×3); Rh to 4 Rh; Cl to 4 Rh"}, "top": {"eV_against_the_top_on_the_structures_mesh": 0.0, "parting_Rh10–Cl15_Å": 4.21, "forming_Al1–Cl15_Å": 2.76, "bonded": "Al to 4 Rh; C to 1 Rh (×3); Rh to 4 Rh; Cl to 2 Rh"}, "after": {"eV_against_the_top_on_the_structures_mesh": -0.3, "parting_Rh10–Cl15_Å": 4.71, "forming_Al1–Cl15_Å": 2.2, "bonded": "Al to 4 Rh; C to 1 Rh (×3); Rh to 4 Rh; Cl to 1 Rh"}}, "at_the_top": {"bonds_to_the_slab_Å": {"Al1–Rh(s)": [2.41, 2.42, 2.47, 2.48], "C2–Rh(s)": [2.2], "C6–Rh(s)": [2.21], "Rh10–Rh(s)": [2.63, 2.64, 2.64, 2.68], "C11–Rh(s)": [1.99], "Cl15–Rh(s)": [2.4, 2.77]}, "own_bonds_Å": {"Al1–C2": 2.19, "Al1–C6": 2.19, "Rh10–C11": 2.02, "C11–O12": 1.18, "Rh10–C13": 1.86, "C13–O14": 1.16, "Al1–Cl15": 2.76}, "bader_charge_e": 0.53, "bader_charges_e": {"Al1": 2.1, "C2": -0.45, "C6": -0.45, "Rh10": 0.2, "C11": 0.8, "O12": -1.1, "C13": 0.94, "O14": -1.11, "Cl15": -0.52}, "work_function_eV": {"clean": 5.37, "with_it": 5.1}, "d_band_centre_of_the_bonded_atoms_when_clean_eV": -1.69, "largest_move_of_a_slab_atom_Å": 0.21, "wavenumbers_cm-1": "116i 27 39 47 59 87 103 112 137 142 152 186 203 207 220 250 271 282 301 306 341 368 383 397 429 435 464 591 640 664 677 1193 1215 1325 1342 1390 1415 1771 1967 2709 2741 2967 2970 3042 3046", "structure_Å": "Al1 0.00 0.00 1.52; C2 -1.21 1.62 2.36; H3 -0.51 1.19 3.12; H4 -0.98 2.69 2.44; H5 -2.22 1.39 2.73; C6 -1.29 -1.56 2.37; H7 -0.53 -1.23 3.13; H8 -2.26 -1.21 2.73; H9 -1.19 -2.65 2.45; Rh10 2.78 5.34 1.83; C11 1.80 7.09 2.04; O12 1.61 7.84 2.93; C13 4.07 5.15 3.17; O14 4.90 5.05 3.97; Cl15 2.41 1.16 2.22; Rh(s) -1.37 -1.44 0.16; Rh(s) -1.39 1.45 0.17; Rh(s) 1.40 -1.34 -0.02; Rh(s) 1.40 1.41 0.05; Rh(s) 1.33 6.80 0.13; Rh(s) 1.38 4.05 0.00; Rh(s) 4.11 6.75 0.04; Rh(s) 4.12 4.02 -0.01; Rh(s) 4.11 1.34 0.04"}}, "run_times": ["a search for a fragment's poses with the learned potential PET-MAD (89 atoms): 857 s on 16 vCPUs (Intel Xeon).", "a search for a step's saddles with the learned potential PET-MAD (95 atoms): 2,829 s on 16 vCPUs (Intel Xeon).", "rev-vdW-DF2 search for a saddle and its ends in our DFT code, with the learned potential PET-MAD choosing the steps, 2 runs (95 atoms): 815 to 1,541 s each on 16 vCPUs (AMD EPYC, Intel Xeon).", "rev-vdW-DF2 relaxation of a slab in our DFT code (80 atoms): 67 s on 16 vCPUs (Intel Xeon).", "rev-vdW-DF2 single point on a slab in our DFT code, with a search for lower electronic states, 3 runs (80 to 95 atoms): 36 to 594 s each on 16 vCPUs (AMD EPYC, Intel Xeon).", "r²SCAN+rVV10 single point on a slab in our DFT code, with a search for lower electronic states, 2 runs (80 to 95 atoms): 157 to 294 s each on 16 vCPUs (AMD EPYC).", "optB88-vdW single point on a slab in our DFT code, with a search for lower electronic states, 2 runs (80 to 95 atoms): 129 to 145 s each on 16 vCPUs (Intel Xeon).", "RPBE single point on a slab in our DFT code, with a search for lower electronic states, 2 runs (80 to 95 atoms): 137 to 153 s each on 16 vCPUs (Intel Xeon).", "searches for saddles and their ends with a learned potential, and not DFT (95 atoms): 41 s on one shared H100.", "rev-vdW-DF2 force constants of an adsorbate by finite differences in our DFT code, 3 runs (95 atoms): 804 to 1,493 s each on 16 vCPUs (AMD EPYC, Intel Xeon)."]}